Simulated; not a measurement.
{"formula": "Ba6SbTe2I3", "space_group": "C2/m", "property": "Bader charges", "method": {"name": "r²SCAN+rVV10, with Bader's analysis of the density", "program": "our DFT code", "known_error": "In our tests on over 100 crystals, our DFT code's and VASP's mean charges of an element differed by 0.01 e in the median, and by about 0.3 e at most, in perchlorates, where our DFT code's match a calculation with all the electrons."}, "notes": ["A Bader charge is not an oxidation state: in a salt it's usually smaller, and in an alloy it also counts how the atoms share the space.", "Our own script averages the atoms' charges, and gives any maximum of the density on a bond between two like atoms of a non-metal or metalloid to those atoms.", "Electrons between the atoms, as in an electride, count as an atom's unless the density has a maximum there.", "The values leave out spin–orbit coupling."], "structure": {"cell": {"a": 8.621, "b": 14.928, "c": 8.528, "beta": 109.73}, "sites": [["Ba", "4i", 0.2512, 0, 0.7683], ["Ba", "8j", 0.2409, 0.1642, 0.2303], ["Sb", "2a", 0, 0, 0], ["Te", "4g", 0, 0.3335, 0], ["I", "2d", 0, 0.5, 0.5], ["I", "4h", 0, 0.1684, 0.5]], "relaxed_in": "r²SCAN+rVV10", "starting_structure": "a calculated one from the Alexandria database"}, "values": {"mean_charges_e": {"Ba": 1.29, "Sb": -1.93, "Te": -1.51, "I": -0.93}, "mean_basin_volumes_Å3": {"Ba": 31.0, "Sb": 58.1, "Te": 55.0, "I": 54.1}}, "ground_state": {"method": "r²SCAN+rVV10", "program": "our DFT code", "energy_above_hull_meV_per_atom": 0, "magnetic_order": "none"}, "run_times": {"this_property": ["Our DFT code, r²SCAN+rVV10 single point with Bader charges (12 atoms, 192 k-points): 23 s on 16 vCPUs (AMD EPYC)."]}}